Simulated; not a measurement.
{"formula": "TaRu3", "space_group": "Imm2", "property": "Bader charges", "method": {"name": "r²SCAN, with Bader's analysis of the density", "program": "our DFT code", "known_error": "In our tests on over 100 crystals, our DFT code's and VASP's mean charges of an element differed by 0.01 e in the median, and by about 0.3 e at most, in perchlorates, where our DFT code's match a calculation with all the electrons."}, "notes": ["Sites are numbered by element in the order of the structure's list, and are given only where an element's atoms differ by 0.05 e or more.", "A Bader charge is not an oxidation state: in a salt it's usually smaller, and in an alloy it also counts how the atoms share the space.", "Our own script averages the atoms' charges, and gives any maximum of the density on a bond between two like atoms of a non-metal or metalloid to those atoms.", "Electrons between the atoms, as in an electride, count as an atom's unless the density has a maximum there.", "The values leave out spin–orbit coupling."], "caution": "The crystal's structure or ground state is in some doubt; see the notes after the results.", "structure": {"cell": {"a": 2.786, "b": 8.773, "c": 4.751}, "sites": [["Ta", "2a", 0, 0, 0], ["Ru", "2b", 0, 0.5, 0.0051], ["Ru", "4d", 0, 0.2473, 0.6739]], "relaxed_in": "r²SCAN", "starting_structure": "a calculated one from the Alexandria database"}, "values": {"mean_charges_e": {"Ta": 1.21, "Ru": -0.4}, "charges_of_unlike_sites_e": {"Ru1": -0.45, "Ru2": -0.38}, "mean_basin_volumes_Å3": {"Ta": 12.7, "Ru": 15.1}}, "ground_state": {"method": "r²SCAN", "program": "our DFT code", "energy_above_hull_meV_per_atom": 103, "magnetic_order": "none"}, "notes_on_the_results": {"notes": ["The remaining notes are on the crystal's structure and ground state.", "Another structure of this formula, one from the Materials Project in space group Pm-3m, lies 38 meV per atom below the crystal."]}, "run_times": {"this_property": ["Our DFT code, r²SCAN single point with Bader charges (4 atoms, 3,645 k-points): 41 s on 4 vCPUs (AMD EPYC)."]}}